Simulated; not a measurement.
{"formula": "Ca2VPt7P3", "space_group": "I-4m2", "property": "magnetic ground state among collinear orders", "method": {"name": "r²SCAN", "program": "dft", "known_error": "On metals of V to Ni other than oxides and halides in our tests, it told rightly whether a magnet has a net moment or is an antiferromagnet in 82 of 96, made strong magnets' net moments 14% too large on average, and gave moments to 13 of 22 that have no magnetic order. Its competing phases and elements may have used any of our builds. Put on one zero, their energies agreed within 0.13 meV per atom in nine of ten, but about one magnetic run in fifty ended in another state."}, "notes": ["The moments are spins alone, and a site's is that within a sphere whose radius is about 0.4 of its atom's shortest bond.", "The values with spin–orbit coupling rest on a further run, with no atom moved and the spins started along c. All the others leave it out.", "Plain r²SCAN's moments in the antiferromagnetic metals that we tested were about right where the measured ones are large, but 1 to 2 μB too high where those are about 2 μB or less. Plain r²SCAN also gives moments, small or large, to many metals that have no magnetic order."], "caution": "Some of these results are doubtful; see the notes after them.", "structure": {"cell": {"a": 4.014, "c": 27.028}, "sites": [["Ca", "4e", 0, 0, 0.1665], ["V", "2a", 0, 0, 0], ["Pt", "2b", 0, 0, 0.5], ["Pt", "4e", 0, 0, 0.2933], ["Pt", "4f", 0, 0.5, 0.0714], ["Pt", "4f", 0, 0.5, 0.5729], ["P", "2c", 0, 0.5, 0.25], ["P", "4e", 0, 0, 0.3778]], "relaxed_in": "r²SCAN", "starting_structure": "a calculated one, made by putting other elements into a structure from the Materials Project or the Crystallography Open Database and relaxing it with the learned potential PET-OMat"}, "values": {"magnetic_order": "antiferromagnetic", "kind_of_order_is_decided_in_this_method": false, "net_moment_μB_per_formula_unit": 0.0, "site_moments_μB": {"V": [1.91, -1.91]}, "with_spin_orbit": {"sizes_of_spin_moments_μB": {"V": 1.89}}, "without_it_on_the_same_k_points": {"sizes_of_spin_moments_μB": {"V": 1.9}}, "list_of_orders": [{"order": "the ground state's order (spins opposed in none of the V–V pairs at 4.01 Å and all at 13.81 Å)", "energy_meV_per_magnetic_atom": -3.0}, {"order": "parallel spins", "energy_meV_per_magnetic_atom": 0}, {"order": "spins opposed in 1/4 of the V–V pairs at 4.01 Å and 1/4 at 13.81 Å", "energy_meV_per_magnetic_atom": 49}, {"order": "spins opposed in all of the V–V pairs at 4.01 Å and half at 13.81 Å", "energy_meV_per_magnetic_atom": 56}]}, "ground_state": {"method": "r²SCAN", "program": "dft", "energy_above_hull_meV_per_atom": 0}, "notes_on_the_results": {"notes": ["By their coarse meshes of k-points, the list's energies can be several meV off.", "The magnetic order is undecided, since the lowest states are too close to rank with confidence. One of them has a net moment of 2.0 μB per formula unit, and the values are for another. Spins are parallel out to 12.69 Å, and opposed in all of the V–V pairs at 13.81 Å and in none at 14.47 Å. The spins form alternating (001) layers, 13.5 Å apart.", "This is the lowest state found from six collinear starts. The list's distances and energies, per V, are from rougher runs with fewer k-points, on the structure relaxed from parallel spins. With the full k-points, and relaxed only where that promised a gain, this state lies 3.1 meV per V below parallel spins. Relaxing this order promised next to no gain, so its structure is the one to which the parallel start relaxed. The list leaves out further states, from +97 up."]}}